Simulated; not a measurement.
{"material": "In₀.₃₇₅Al₀.₆₂₅N/GaN on ZnO(0001)", "family": "junctions of wurtzite nitrides and oxides", "design": {"substrate": "ZnO", "face": "0001", "first": "In0.375Al0.625N", "second": "GaN"}, "junction": "In₀.₃₇₅Al₀.₆₂₅N/GaN on ZnO(0001)", "substrate": "ZnO", "face": "0001", "method": "VASP 6.6.1, with our DFT code for larger cells. Each layer is strained to the substrate's lattice and relaxed in r²SCAN+rVV10. Its band edges are HSE06's, plus the shift that spin–orbit coupling gives the valence edge in r²SCAN. A superlattice of the two, relaxed in r²SCAN, lines them up. An alloy's conduction edge is the centre of its lowest unfolded valley. For the first layer, our DFT code then relaxed the small cell and several random ones of 256 atoms in r²SCAN+rVV10, under the same strain, and calculated their levels in HSE06. The random cells' mean edges take the place of the small cell's. They are lined up with that cell by the mean potential at their atoms. The two programs' energies are matched at the small cell's highest filled and lowest empty levels, and our DFT code's unfolded weights are scaled to match VASP's in the small cell. The superlattice, the spin–orbit shift and the structures that are shown are the small cell's.", "check_against_measurements": {"summary": "Against ten measured wurtzite junctions, all with GaN or ZnO as one side, changes in the barrier for holes were worse than predicting none. That comes from ScAlN on GaN, which missed a second-hand value (Jin et al., 2020, as quoted by Lonergan et al., 2026) by 0.79 eV. Our DFT code gives the same barrier within 0.01, and the cause is unchecked. Scandium was left out of these rules after that was seen. The other nine missed by 0.07 on average, where their measured barriers average only 0.11 and none is over 0.25, so they miss the bar too. Of four barriers for electrons, two came out at about half the measured value, and one at over twice it. Larger barriers are unchecked, and the gaps weren't scored.", "properties": {"barrier for electrons": {"bar": "missed, with only four measured junctions against the six needed, which were 0.18 eV off on barriers that average 0.33", "least_change_taken_as_resolved": "0.35 eV"}, "barrier for holes": {"bar": "missed, with an error in a change of 0.25 eV, or 0.09 without one junction with scandium, where predicting no change has 0.17 and the bar is half of that", "least_change_taken_as_resolved": "0.35 eV"}}, "failed": {"barrier for holes, counting one junction with scandium, which was then left out of the family": "an error in a change of 0.25 eV, against a bar of 0.09 and 0.17 for predicting no change"}}, "limits": "The atoms are at rest and the interfaces abrupt. Each layer is taken as coherent and uniform, whether or not it could be grown so. This method's gaps are mostly too small, by up to about 0.3 eV in cubic III–V compounds, 0.5 in cubic II–VI ones and 0.9 in ZnO, so it can close a narrow gap that is really open. On this polar face the layers' polarisation gives them fields. The barriers are the steps at the interfaces, without those. In the first layer, the small cell lines indium up in a chain, which tends to lift and split its top valence levels. That is why the edges are from larger cells. The splitting and the structures that are shown, the superlattice's too, have the chain, and aren't the random alloy's. The random cells' standard errors are only from the scatter between them, and their edges aren't known to have converged with their size. In the first layer, the highest level of some random cells is a tail state with little of Γ's weight, and their band itself lies lower. The line-up is the mean over two cuts of the alloy's cell, of which the first is shown. The check against measurements was made without the larger cells, so it doesn't test that step.", "definition": "A barrier is the step in energy that a carrier meets in passing from the first layer into the second, as the mean of the superlattice's two interfaces. For electrons it is the second layer's conduction edge less the first's, and for holes the first layer's valence edge less the second's.", "barriers_eV": {"HSE06": {"electrons": 0.343, "holes": -0.198}, "HSE06 with spin–orbit coupling": {"electrons": 0.343, "holes": -0.199}}, "alignment_as_calculated": "of type II, with electrons in the first layer and holes in the second, whose edges lie 2.69 eV apart, though its smaller barrier is near enough to zero for the method's error to change the type", "fields_along_0001_in_the_superlattices_layers_MV_per_cm": [-2.0, 0.0], "first_layer": {"material": "In0.375Al0.625N", "cell": "one special quasirandom structure of 32 atoms, and 12 random cells of 256 for its edges", "unstrained_a_by_Vegards_law_A": 3.267, "mean_strain_in_plane_percent": -1.19, "strain_along_growth_axis_percent": 1.2, "mean_tensile_stress_in_plane_GPa": -3.9, "mean_bond_lengths_A": {"Al–N": 1.914, "In–N": 2.109}, "band_gap_eV": {"HSE06": 2.889, "HSE06 with spin–orbit coupling": 2.892}, "standard_errors_of_the_random_cells_mean_eV": {"valence_edge": 0.025, "conduction_edge": 0.006, "gap": 0.029}, "small_cells_HSE06_valleys_above_its_own_conduction_edge_eV": {"Γ": [0.0], "U": [2.19, 2.17, 2.18], "K": [2.74], "M": [3.01, 3.0, 3.11]}, "small_cells_r2SCAN_splitting_of_top_two_valence_bands_by_strain_and_its_low_symmetry_eV": 0.026, "small_cells_own_highest_level_above_the_valence_edge_eV": 0.113, "structure_before_relaxing": {"cell_A": [[6.456, 0.0, 0.0], [-3.228, 5.591, 0.0], [0.0, 0.0, 10.574]], "symbols": ["In", "N", "Al", "N", "Al", "N", "In", "N", "Al", "N", "In", "N", "Al", "N", "Al", "N", "Al", "N", "Al", "N", "Al", "N", "In", "N", "Al", "N", "Al", "N", "In", "N", "In", "N"], "positions_A": [[0.0, 1.864, 1.322], [0.0, 1.864, 3.304], [1.614, 0.932, 3.965], [1.614, 0.932, 0.661], [0.0, 1.864, 6.609], [0.0, 1.864, 8.591], [1.614, 0.932, 9.252], [1.614, 0.932, 5.948], [-1.614, 4.659, 1.322], [-1.614, 4.659, 3.304], [0.0, 3.727, 3.965], [0.0, 3.727, 0.661], [-1.614, 4.659, 6.609], [-1.614, 4.659, 8.591], [0.0, 3.727, 9.252], [0.0, 3.727, 5.948], [3.228, 1.864, 1.322], [3.228, 1.864, 3.304], [4.842, 0.932, 3.965], [4.842, 0.932, 0.661], [3.228, 1.864, 6.609], [3.228, 1.864, 8.591], [4.842, 0.932, 9.252], [4.842, 0.932, 5.948], [1.614, 4.659, 1.322], [1.614, 4.659, 3.304], [3.228, 3.727, 3.965], [3.228, 3.727, 0.661], [1.614, 4.659, 6.609], [1.614, 4.659, 8.591], [3.228, 3.727, 9.252], [3.228, 3.727, 5.948]]}, "structure_after_relaxing": {"cell_A": [[6.456, 0.0, 0.0], [-3.228, 5.591, 0.0], [0.0, 0.0, 10.624]], "symbols": ["In", "N", "Al", "N", "Al", "N", "In", "N", "Al", "N", "In", "N", "Al", "N", "Al", "N", "Al", "N", "Al", "N", "Al", "N", "In", "N", "Al", "N", "Al", "N", "In", "N", "In", "N"], "positions_A": [[0.009, 1.874, 1.38], [0.013, 1.71, 3.485], [1.61, 0.905, 4.025], [1.759, 0.868, 0.772], [-0.014, 1.864, 6.58], [-0.011, 2.01, 8.507], [1.638, 0.934, 9.243], [1.613, 0.908, 5.959], [-1.61, 4.678, 1.377], [-1.727, 4.748, 3.264], [-0.014, 3.747, 3.997], [-0.026, 3.874, 0.621], [-1.614, 4.633, 6.585], [-1.511, 4.576, 8.482], [-0.032, 3.736, 9.261], [-0.114, 3.657, 6.081], [3.214, 1.845, 1.476], [3.216, 1.85, 3.393], [4.847, 0.927, 3.986], [4.69, 0.876, 0.834], [3.248, 1.876, 6.461], [3.229, 1.895, 8.316], [4.805, 0.971, 9.322], [4.855, 1.051, 5.882], [1.589, 4.669, 1.376], [1.728, 4.732, 3.289], [3.247, 3.743, 3.916], [3.225, 3.708, 0.918], [1.653, 4.649, 6.627], [1.502, 4.58, 8.731], [3.26, 3.692, 9.383], [3.369, 3.673, 5.823]]}}, "second_layer": {"material": "GaN", "cell": "four atoms", "unstrained_a_by_Vegards_law_A": 3.182, "mean_strain_in_plane_percent": 1.45, "strain_along_growth_axis_percent": -0.68, "mean_tensile_stress_in_plane_GPa": 6.2, "mean_bond_lengths_A": {"Ga–N": 1.961}, "band_gap_eV": {"HSE06": 3.035, "HSE06 with spin–orbit coupling": 3.036}, "HSE06_valleys_above_conduction_edge_eV": {"Γ": [0.0], "U": [2.31, 2.31, 2.31], "M": [3.06, 3.06, 3.06], "K": [3.4]}, "r2SCAN_splitting_of_top_two_valence_bands_eV": 0.08, "structure_before_relaxing": {"cell_A": [[3.228, 0.0, 0.0], [-1.614, 2.796, 0.0], [0.0, 0.0, 5.137]], "symbols": ["Ga", "N", "Ga", "N"], "positions_A": [[0.0, 1.864, 1.284], [0.0, 1.864, 3.21], [1.614, 0.932, 3.852], [1.614, 0.932, 0.642]]}, "structure_after_relaxing": {"cell_A": [[3.228, 0.0, 0.0], [-1.614, 2.796, 0.0], [0.0, 0.0, 5.146]], "symbols": ["Ga", "N", "Ga", "N"], "positions_A": [[0.0, 1.864, 1.273], [0.0, 1.864, 3.229], [1.614, 0.932, 3.846], [1.614, 0.932, 0.657]]}}, "superlattice_before_relaxing": {"cell_A": [[6.456, 0.0, 0.0], [-3.228, 5.591, 0.0], [0.0, 0.0, 31.372]], "symbols": ["In", "N", "Al", "N", "Al", "N", "In", "N", "Al", "N", "In", "N", "Al", "N", "Al", "N", "Al", "N", "Al", "N", "Al", "N", "In", "N", "Al", "N", "Al", "N", "In", "N", "In", "N", "In", "N", "Al", "N", "Al", "N", "In", "N", "Al", "N", "Al", "N", "Al", "N", "Al", "N", "Ga", "N", "Ga", "N", "Ga", "N", "Ga", "N", "Ga", "N", "Ga", "N", "Ga", "N", "Ga", "N", "Ga", "N", "Ga", "N", "Ga", "N", "Ga", "N", "Ga", "N", "Ga", "N", "Ga", "N", "Ga", "N", "Ga", "N", "Ga", "N", "Ga", "N", "Ga", "N", "Ga", "N", "Ga", "N", "Ga", "N", "Ga", "N"], "positions_A": [[0.009, 1.874, 1.38], [0.013, 1.71, 3.485], [1.61, 0.905, 4.025], [1.759, 0.868, 0.772], [-0.014, 1.864, 6.58], [-0.011, 2.01, 8.507], [1.638, 0.934, 9.243], [1.613, 0.908, 5.959], [-1.61, 4.678, 1.377], [-1.727, 4.748, 3.264], [-0.014, 3.747, 3.997], [-0.026, 3.874, 0.621], [-1.614, 4.633, 6.585], [-1.511, 4.576, 8.482], [-0.032, 3.736, 9.261], [-0.114, 3.657, 6.081], [3.214, 1.845, 1.476], [3.216, 1.85, 3.393], [4.847, 0.927, 3.986], [4.69, 0.876, 0.834], [3.248, 1.876, 6.461], [3.229, 1.895, 8.316], [4.805, 0.971, 9.322], [4.855, 1.051, 5.882], [1.589, 4.669, 1.376], [1.728, 4.732, 3.289], [3.247, 3.743, 3.916], [3.225, 3.708, 0.918], [1.653, 4.649, 6.627], [1.502, 4.58, 8.731], [3.26, 3.692, 9.383], [3.369, 3.673, 5.823], [0.009, 1.874, 12.004], [0.013, 1.71, 14.109], [1.61, 0.905, 14.649], [1.759, 0.868, 11.395], [-1.61, 4.678, 12.001], [-1.727, 4.748, 13.887], [-0.014, 3.747, 14.621], [-0.026, 3.874, 11.245], [3.214, 1.845, 12.1], [3.216, 1.85, 14.017], [4.847, 0.927, 14.61], [4.69, 0.876, 11.458], [1.589, 4.669, 11.999], [1.728, 4.732, 13.913], [3.247, 3.743, 14.539], [3.225, 3.708, 11.542], [-0.0, 1.864, 17.209], [0.0, 1.864, 19.165], [1.614, 0.932, 19.781], [1.614, 0.932, 16.592], [-0.0, 1.864, 22.354], [0.0, 1.864, 24.31], [1.614, 0.932, 24.927], [1.614, 0.932, 21.738], [-0.0, 1.864, 27.5], [0.0, 1.864, 29.456], [1.614, 0.932, 30.073], [1.614, 0.932, 26.883], [-1.614, 4.659, 17.209], [-1.614, 4.659, 19.165], [-0.0, 3.727, 19.781], [-0.0, 3.727, 16.592], [-1.614, 4.659, 22.354], [-1.614, 4.659, 24.31], [-0.0, 3.727, 24.927], [-0.0, 3.727, 21.738], [-1.614, 4.659, 27.5], [-1.614, 4.659, 29.456], [-0.0, 3.727, 30.073], [-0.0, 3.727, 26.883], [3.228, 1.864, 17.209], [3.228, 1.864, 19.165], [4.842, 0.932, 19.781], [4.842, 0.932, 16.592], [3.228, 1.864, 22.354], [3.228, 1.864, 24.31], [4.842, 0.932, 24.927], [4.842, 0.932, 21.738], [3.228, 1.864, 27.5], [3.228, 1.864, 29.456], [4.842, 0.932, 30.073], [4.842, 0.932, 26.883], [1.614, 4.659, 17.209], [1.614, 4.659, 19.165], [3.228, 3.727, 19.781], [3.228, 3.727, 16.592], [1.614, 4.659, 22.354], [1.614, 4.659, 24.31], [3.228, 3.727, 24.927], [3.228, 3.727, 21.738], [1.614, 4.659, 27.5], [1.614, 4.659, 29.456], [3.228, 3.727, 30.073], [3.228, 3.727, 26.883]]}, "superlattice_after_relaxing": {"cell_A": [[6.456, 0.0, 0.0], [-3.228, 5.591, 0.0], [0.0, 0.0, 31.372]], "symbols": ["In", "N", "Al", "N", "Al", "N", "In", "N", "Al", "N", "In", "N", "Al", "N", "Al", "N", "Al", "N", "Al", "N", "Al", "N", "In", "N", "Al", "N", "Al", "N", "In", "N", "In", "N", "In", "N", "Al", "N", "Al", "N", "In", "N", "Al", "N", "Al", "N", "Al", "N", "Al", "N", "Ga", "N", "Ga", "N", "Ga", "N", "Ga", "N", "Ga", "N", "Ga", "N", "Ga", "N", "Ga", "N", "Ga", "N", "Ga", "N", "Ga", "N", "Ga", "N", "Ga", "N", "Ga", "N", "Ga", "N", "Ga", "N", "Ga", "N", "Ga", "N", "Ga", "N", "Ga", "N", "Ga", "N", "Ga", "N", "Ga", "N", "Ga", "N"], "positions_A": [[0.024, 1.847, 1.335], [0.029, 1.723, 3.447], [1.628, 0.921, 3.975], [1.775, 0.87, 0.696], [-0.004, 1.877, 6.536], [-0.007, 2.017, 8.474], [1.634, 0.939, 9.228], [1.626, 0.92, 5.918], [-1.605, 4.693, 1.335], [-1.724, 4.763, 3.223], [0.005, 3.766, 3.93], [0.02, 3.889, 0.756], [-1.603, 4.643, 6.544], [-1.509, 4.586, 8.45], [-0.034, 3.742, 9.23], [-0.106, 3.668, 6.029], [3.242, 1.854, 1.37], [3.24, 1.865, 3.316], [4.865, 0.946, 3.95], [4.719, 0.869, 0.712], [3.255, 1.883, 6.436], [3.226, 1.899, 8.295], [4.809, 0.978, 9.292], [4.86, 1.063, 5.85], [1.643, 4.69, 1.352], [1.765, 4.755, 3.26], [3.267, 3.751, 3.883], [3.244, 3.726, 0.784], [1.658, 4.658, 6.588], [1.502, 4.587, 8.702], [3.261, 3.701, 9.353], [3.378, 3.677, 5.793], [-0.013, 1.88, 12.004], [-0.019, 1.713, 14.123], [1.597, 0.907, 14.616], [1.739, 0.868, 11.396], [-1.626, 4.674, 11.995], [-1.748, 4.732, 13.897], [-0.023, 3.752, 14.647], [-0.043, 3.874, 11.226], [3.203, 1.849, 12.081], [3.203, 1.854, 14.006], [4.817, 0.903, 14.603], [4.676, 0.879, 11.436], [1.572, 4.669, 11.972], [1.701, 4.724, 13.884], [3.205, 3.742, 14.541], [3.211, 3.71, 11.52], [-0.018, 1.816, 17.202], [-0.013, 1.835, 19.167], [1.605, 0.924, 19.795], [1.607, 0.904, 16.527], [-0.004, 1.858, 22.377], [0.001, 1.86, 24.342], [1.612, 0.928, 24.974], [1.612, 0.926, 21.757], [0.007, 1.867, 27.579], [0.01, 1.872, 29.56], [1.653, 0.928, 30.128], [1.617, 0.933, 26.94], [-1.657, 4.653, 17.228], [-1.642, 4.652, 19.183], [-0.012, 3.712, 19.769], [-0.017, 3.716, 16.756], [-1.615, 4.651, 22.378], [-1.61, 4.656, 24.343], [0.002, 3.722, 24.972], [-0.005, 3.718, 21.743], [-1.61, 4.655, 27.556], [-1.61, 4.656, 29.515], [0.012, 3.76, 30.16], [0.007, 3.725, 26.937], [3.212, 1.856, 17.162], [3.216, 1.857, 19.141], [4.826, 0.923, 19.796], [4.814, 0.903, 16.519], [3.223, 1.854, 22.392], [3.229, 1.858, 24.353], [4.847, 0.928, 24.973], [4.833, 0.926, 21.758], [3.237, 1.871, 27.544], [3.241, 1.881, 29.496], [4.826, 0.927, 30.137], [4.854, 0.932, 26.938], [1.623, 4.654, 17.226], [1.616, 4.652, 19.181], [3.215, 3.711, 19.809], [3.21, 3.723, 16.48], [1.605, 4.651, 22.378], [1.613, 4.656, 24.343], [3.23, 3.726, 24.963], [3.223, 3.715, 21.767], [1.625, 4.657, 27.556], [1.632, 4.657, 29.515], [3.238, 3.726, 30.171], [3.235, 3.731, 26.921]]}, "run_times": ["r²SCAN+rVV10 relaxation of the 32-atom cell in our DFT code (32 atoms): 10 s on 16 vCPUs (AMD EPYC).", "HSE06 levels of the 32-atom cell in our DFT code (32 atoms): 32 s on 16 vCPUs (Intel Xeon).", "r²SCAN+rVV10 relaxation of a random cell of 256 atoms in our DFT code, 12 runs (256 atoms): 114 to 511 s each on 32 vCPUs (AMD EPYC, Intel Xeon).", "HSE06 levels of a random cell of 256 atoms in our DFT code, 6 runs (256 atoms): 87 to 468 s each on 32 vCPUs (AMD EPYC, Intel Xeon).", "HSE06 levels of a random cell of 256 atoms in our DFT code, 6 runs (256 atoms): 12 to 25 s each on one H100."]}